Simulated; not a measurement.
{"formula": "Rb3ThCl7", "space_group": "Cm", "property": "Bader charges", "method": {"name": "r²SCAN+rVV10, with Bader's analysis of the density", "program": "our DFT code", "known_error": "In our tests on over 100 crystals, our DFT code's and VASP's mean charges of an element differed by 0.01 e in the median, and by about 0.3 e at most, in perchlorates, where our DFT code's match a calculation with all the electrons."}, "notes": ["A Bader charge is not an oxidation state: in a salt it's usually smaller, and in an alloy it also counts how the atoms share the space.", "Our own script averages the atoms' charges, and gives any maximum of the density on a bond between two like atoms of a non-metal or metalloid to those atoms.", "The values leave out spin–orbit coupling.", "The remaining notes are on the crystal's structure and ground state.", "The gap of a halide in r²SCAN+rVV10 is typically 25 to 35% too narrow, by our tests.", "With spin–orbit coupling a gap in r²SCAN+rVV10 is usually too narrow, so it needn't be nearer the real one than the gap without."], "structure": {"cell": {"a": 11.016, "b": 10.025, "c": 8.445, "beta": 126.85}, "sites": [["Rb", "2a", 0, 0, 0], ["Rb", "4b", 0.0104, 0.2783, 0.5966], ["Th", "2a", 0.5585, 0, 0.1489], ["Cl", "2a", 0.3655, 0, 0.2493], ["Cl", "2a", 0.7038, 0, 0.9782], ["Cl", "2a", 0.8523, 0, 0.5187], ["Cl", "4b", 0.1225, 0.2461, 0.3108], ["Cl", "4b", 0.364, 0.1715, 0.8404]], "relaxed_in": "r²SCAN+rVV10", "starting_structure": "a calculated one from the Alexandria database"}, "values": {"mean_charges_e": {"Rb": 0.87, "Th": 2.64, "Cl": -0.75}, "mean_basin_volumes_Å3": {"Rb": 28.3, "Th": 19.8, "Cl": 34.5}}, "ground_state": {"method": "r²SCAN+rVV10", "program": "our DFT code", "energy_above_hull_meV_per_atom": 50, "magnetic_order": "none"}, "notes_on_the_results": {"notes": ["The basins leave out 7% of the cell, where the density is under 0.001 electrons per bohr³."]}, "run_times": {"this_property": ["Our DFT code, r²SCAN+rVV10 single point with Bader charges (11 atoms, 100 k-points): 22 s on 16 vCPUs (Intel Xeon)."]}}